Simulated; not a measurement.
{"formula": "CaCu2Ga", "space_group": "P6_3/mmc", "property": "plasma frequency and Fermi velocity", "method": {"name": "r²SCAN", "program": "The DFT code and BoltzTraP2 26.3.1", "known_error": "In our tests on 28 metals, its plasma frequencies missed the measured ones by 13% in the median and were mostly too high, most of all in the magnets Fe and FeSn, at 1.7 and 2.6 times the measured."}, "notes": ["BoltzTraP2 interpolated the bands from 1760 irreducible k-points. The sums over the Fermi surface are at 300 K, without spin–orbit coupling. The plasma frequency is Drude's, unscreened. All electrons are taken to have one mean free path λ, which isn't calculated. Correlations that make electrons heavier are left out."], "structure": {"cell": {"a": 4.187, "c": 9.918}, "sites": [["Ca", "2c", "1/3", "2/3", 0.25], ["Cu", "4f", "1/3", "2/3", 0.5398], ["Ga", "2a", 0, 0, 0]], "relaxed_in": "r²SCAN", "starting_structure": "a calculated one from the Alexandria database"}, "values": {"plasma_frequency_eV": 6.34, "rms_fermi_velocity_1e5_m_per_s": 8.87, "resistivity_times_mean_free_path_1e-16_ohm_m2": 11.5, "lowest_plasma_frequency_eV": 3.29, "highest_plasma_frequency_eV": 7.41, "resistivity_times_mean_free_path_along_best_axis_1e-16_ohm_m2": 8.73, "resistivity_times_mean_free_path_along_worst_axis_1e-16_ohm_m2": 31.8}, "ground_state": {"method": "r²SCAN", "program": "dft", "energy_above_hull_meV_per_atom": 8, "magnetic_order": "none"}, "notes_on_the_results": {"notes": ["The plasma frequency is 7.41 eV in the ab plane and 3.29 along c, with a root mean square of 6.34. On their own k-mesh, these sums have 0.37 states per eV and atom at the Fermi level.", "The resistivity times λ is 8.73 × 10⁻¹⁶ Ω m² in the ab plane and 31.8 along c, with a harmonic mean of 11.5."]}, "run_times": {"this_property": ["r²SCAN single point with band energies, 2 runs (8 atoms, 400 k-points): 18 s (bands at 48 k-points) and 24 s (bands at 120 k-points) on 4 vCPUs (AMD EPYC).", "r²SCAN single point with band energies, 8 runs (8 atoms, 400 k-points): from 8 s to 17 s (both of those: bands at 880 k-points) on 16 vCPUs (AMD EPYC), summing to 1.7 min.", "BoltzTraP2, band interpolation and Boltzmann transport, 5 runs (8 atoms, 6 bands): from 12 s (48 irreducible k-points) to 38 s (1,760 irreducible k-points) on 4 vCPUs (AMD EPYC), summing to 97 s.", "Together these used 36 vCPU-minutes."]}}